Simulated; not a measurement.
{"property": "adsorption energy", "adsorbate": "SiF4", "adsorbate_name": "silicon tetrafluoride", "adsorbate_formula": "F4Si", "surface": "bare Pd(111)", "series": ["Adsorption of the compounds SiX4 on bare Pd(111), changing the ligands", "Adsorption of SiF4 on the close-packed faces of bare metals, changing the metal"], "definition": "The energy of the slab with one adsorbate, less those of the relaxed clean slab and the free adsorbate, so that a negative one means binding. It has no zero-point, thermal or spin–orbit term.", "method": "Plane-wave PAW DFT, with a dipole correction and Gaussian smearing of 0.2 eV, extrapolated to none. r²SCAN+rVV10 relaxed the slabs at a cutoff of 570 eV with a shifted 2×2 mesh, and their energies are single points with a shifted 3×3 mesh. rev-vdW-DF2 and vdW-DF2 each relaxed the lowest structure and its references again, with no search of its own (so a looser form may be lower in it) and with the slab scaled to its own lattice, at 510 eV (570 for vdW-DF2). The free adsorbate is in a box, at Γ with 0.01 eV of smearing. The DFT code's cutoffs are the middle of a smooth edge, and its single points have its search for lower electronic states. The slab's runs have no spin, though r²SCAN+rVV10 would lower the clean one's free energy at this smearing by 0.43 eV by making it magnetic, which is probably an artefact.", "slab": "The slab was cut from the bulk crystal, with 4 atomic layers. The lowest 2 are held at the bulk's places. Its cell has 64 Pd, and one adsorbate on one side, which is 0.95 per nm².", "search": "The learned potential PET-MAD with D3 and another learned potential proposed poses from 208 starts and 48 further moves. DFT took a few steps in 10 trials, and went on to relax 4. The search was for the whole molecule, and didn't look for its reactions, whose products may lie much lower. Starts were put in contact, so a barrier may lie between the gas and a structure here.", "known_errors": "Against 16 measured energies of NH₃ and small organic molecules on Cu, Ag, Au and Pt, r²SCAN+rVV10 failed our check. It missed them by 0.22 eV on average (31% of their mean), always binding too strongly, and changes between like cases by 0.22 eV (42%). The other methods' errors in the energies were 11% in rev-vdW-DF2, 34% in vdW-DF2 and 55% in RPBE (4 cases). None of those adsorbates had F or Si. Against the RPA on its own structures, on Cu, Ru, Mo and TiN, r²SCAN+rVV10 bound molecules more strongly by 0.42 eV on average (44%, in 38 cases), and atoms and radicals by 0.45 eV (12%, in 17). rev-vdW-DF2 did so by 21% and 13%. In 70 random cases, two searches that were at least as thorough as this one differed by over 0.05 eV in five (by up to 1.2 eV, or about 50%), and in a sixth only one of them found a minimum with the molecule whole. So a lower structure is missed in a few per cent or more. In 25 cases, 1.3 to 2 times the area moved the energy by 0.02 eV on average (1%), and 0.19 at most. On ten metallic faces two more held layers moved CO's and O's energies by 0.06 eV on average (2%), and by 0.13 at most.", "adsorption_energy_eV": {"r²SCAN+rVV10": -0.38, "rev-vdW-DF2": -0.22, "vdW-DF2": -0.24}, "agreement": "The 3 functionals agree on the sign. They span 0.16 eV, or 42% of r²SCAN+rVV10's value.", "in_r²SCAN+rVV10": {"geometry": {"about": "A bond here is a distance within 0.4 Å of the sum of two covalent radii, or 0.3 Å with H.", "binding": "No atom of it is within bonding distance of the surface, and it has no ordinary hydrogen bond.", "pair_that_comes_nearest_to_a_bond_ang": {"adsorbate F to surface Pd": 2.94}, "height_of_its_lowest_F_over_the_outermost_Pd_ang": 2.93, "its_most_changed_bonds_free_and_adsorbed_ang": {"Si–F": [[1.559, 1.563], [1.559, 1.563], [1.559, 1.563], [1.559, 1.559]]}, "largest_move_in_the_slab_but_for_H_ang": {"Pd": 0.01}, "shortest_distance_to_its_periodic_images_ang": 8.44}, "parts_of_the_energy_eV": {"straining_the_slab": 0.0, "straining_the_adsorbate": 0.0, "joining_the_two_in_those_shapes": -0.38}, "rVV10's_term_within_the_whole_eV": -0.24, "bader_charges_e": {"net_on_the_adsorbate's_atoms": -0.05}, "dipole_of_the_free_adsorbate_debye": 0.0, "work_function_clean_and_covered_eV": [5.33, 5.18], "d_band_centre_of_the_clean_site_from_the_fermi_level_eV": {"Pd": -1.82}, "vibrations": {"about": "Harmonic and unscaled. The slab is fixed. Modes against the surface are rough, and those under 100 cm⁻¹ aren't listed.", "free_per_cm": [1028, 1026, 1025, 790, 381, 380, 380, 260, 259], "adsorbed_per_cm": [1019, 1004, 1004, 780, 375, 375, 360, 256, 256], "change_of_zero_point_energy_on_adsorption_eV": 0.01}, "other_relaxed_structures": [{"binding": "No atom of it is within bonding distance of the surface, and it has no ordinary hydrogen bond.", "energy_from_the_same_zero_eV": -0.35}], "structure": {"about": "In Å, from the slab's nearest atom, with z along the outward normal.", "cell_ang": [[11.004, 0.0, 0.0], [-5.502, 9.529, 0.0], [0.0, 0.0, 24.0]], "adsorbate": ["Si 0.00 1.58 3.44", "F -1.28 2.32 2.94", "F 1.28 2.32 2.94", "F 0.00 1.58 5.00", "F 0.00 0.10 2.94"], "nearest_atoms_of_the_slab": ["Pd 0.00 0.00 0.00", "Pd -1.38 2.39 0.00", "Pd 1.38 2.39 0.00", "Pd 2.75 0.00 0.00", "Pd -2.75 0.00 0.00", "Pd 0.00 4.77 0.00", "Pd 1.38 -2.38 0.00", "Pd -1.38 -2.38 0.00", "Pd 4.13 2.38 0.00", "Pd -4.13 2.38 0.00"]}}, "as_the_other_functionals_relaxed_it": {"rev-vdW-DF2": {"lattice_longer_by_percent": 0.6, "distance_from_its_F_to_Pd_ang": 3.18}, "vdW-DF2": {"lattice_longer_by_percent": 5.1, "distance_from_its_F_to_Pd_ang": 3.25}}, "orbital_levels_from_the_vacuum_eV": {"about": "An empty level within 1.2 eV of the vacuum is left out.", "r²SCAN+rVV10": {"free_adsorbate": {"highest_filled": -11.15}}}, "runs_below": "They are those on the slab with its adsorbate, and any that ran out of memory. The references' had like inputs, and are left out with their warnings. The first steps were stopped after six on purpose, which the DFT code can call a failure.", "run_times": ["relaxations with a learned potential, and not DFT (69 atoms): 5 s on one shared H100.", "search for poses with the learned potential PET-MAD-S 1.6.0 and D3 (69 atoms): 513 s on 16 vCPUs (Intel Xeon).", "r²SCAN+rVV10 first steps from several poses in the DFT code, 3 runs (69 atoms): 378 to 1,676 s each on 8 vCPUs (AMD EPYC, Intel Xeon).", "r²SCAN+rVV10 relaxation, 3 runs (69 atoms): 62 to 223 s each on 8 vCPUs (AMD EPYC, Intel Xeon).", "r²SCAN+rVV10 forces at displaced structures, for vibrations, in the DFT code (69 atoms): 1,835 s on 8 vCPUs (AMD EPYC).", "r²SCAN+rVV10 single point, 3 runs (69 atoms): 340 to 429 s each on 8 vCPUs (AMD EPYC).", "rev-vdW-DF2 relaxation (69 atoms): 380 s on 8 vCPUs (AMD EPYC).", "rev-vdW-DF2 single point (69 atoms): 152 s on 8 vCPUs (Intel Xeon).", "vdW-DF2 relaxation (69 atoms): 197 s on 8 vCPUs (AMD EPYC).", "vdW-DF2 single point (69 atoms): 102 s on 8 vCPUs (AMD EPYC)."]}